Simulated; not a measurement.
{"material": "amorphous Si₈₇Mg₁₃ oxynitride with 66% N", "nominal_atomic_percent": {"Mg": 5.4, "N": 38.57, "O": 19.87, "Si": 36.16}, "how_its_cells_were_made": "The learned potential PET-MAD-S 1.6 cooled 6 melts of about 100 atoms (starting temperature 3600 to 4100 K) at 80 to 90 K/ps, with its pressure corrected to DFT's, to 45% of their starting temperature, and then to 300 K in a few ps. VASP, in r²SCAN+rVV10 without spin, then relaxed each glass's atoms and volume at 0 K. Springs kept the hot anions from pairing. So fast a quench leaves more disorder than a real glass has, and the composition may really crystallise or unmix.", "cell": "Number 2 of 6. One cell's values scatter about the glass's.", "atoms_in_the_cell": {"Mg": 6, "N": 40, "O": 20, "Si": 37}, "structure": {"method": "A learned potential's quench, last relaxed in r²SCAN+rVV10 by our DFT code.", "cubic_cell_side_angstrom": 10.651, "positions_angstrom": {"Mg": [[9.45, 2.6, 0.11], [4.05, 6.58, 4.16], [0.21, 9.5, 8.21], [5.75, 9.17, 6.39], [6.41, 2.49, 0.41], [9.29, 6.98, 5.59]], "N": [[10.52, 4.32, 2.59], [5.38, 1.51, 4.98], [2.33, 4.29, 5.54], [6.96, 2.86, 9.06], [9.32, 6.93, 8.56], [9.24, 2.25, 6.88], [6.69, 7.83, 7.52], [3.65, 5.17, 2.75], [9.21, 8.96, 6.95], [8.05, 3.58, 1.18], [5.65, 9.58, 4.04], [4.7, 3.56, 7.0], [3.36, 8.18, 3.18], [9.75, 1.98, 2.26], [6.04, 6.89, 4.32], [3.06, 7.08, 0.55], [7.04, 3.25, 6.6], [0.37, 10.42, 10.07], [2.85, 1.97, 5.97], [7.86, 8.97, 9.83], [2.95, 1.29, 0.29], [8.35, 8.58, 4.28], [3.96, 7.1, 8.4], [9.58, 9.77, 1.89], [4.82, 2.81, 1.68], [2.21, 2.58, 2.86], [0.13, 5.21, 9.68], [0.35, 6.25, 4.7], [5.67, 7.44, 10.19], [3.71, 9.53, 9.77], [2.5, 4.13, 0.46], [4.29, 10.37, 6.96], [0.5, 2.41, 4.6], [8.17, 6.34, 0.31], [1.99, 8.87, 7.66], [7.27, 8.24, 1.98], [0.6, 2.48, 9.99], [1.23, 6.24, 7.32], [5.8, 4.15, 4.19], [8.07, 5.23, 3.05]], "O": [[7.95, 5.4, 5.58], [1.49, 6.4, 2.15], [9.86, 7.15, 2.52], [1.46, 9.17, 1.59], [5.93, 5.25, 1.54], [2.97, 6.86, 5.81], [9.75, 4.74, 6.98], [7.76, 0.5, 8.43], [3.29, 0.03, 4.28], [8.75, 3.06, 4.56], [8.14, 0.87, 0.45], [4.41, 10.22, 1.77], [9.71, 0.25, 4.99], [2.21, 0.75, 8.46], [10.49, 7.84, 0.11], [5.8, 0.45, 10.41], [6.16, 5.36, 8.47], [7.52, 0.71, 3.09], [7.29, 10.56, 5.71], [2.27, 3.81, 8.34]], "Si": [[3.16, 2.67, 1.35], [8.21, 8.21, 8.16], [2.37, 7.9, 1.9], [8.79, 0.62, 2.01], [7.33, 10.6, 9.92], [3.11, 10.04, 8.15], [1.61, 5.81, 5.7], [4.01, 7.83, 10.01], [7.53, 5.18, 1.39], [2.13, 2.8, 4.66], [1.48, 1.05, 9.92], [10.46, 5.74, 8.06], [6.47, 0.41, 4.32], [2.57, 7.35, 7.4], [8.6, 3.91, 6.12], [8.89, 3.69, 2.73], [6.92, 5.47, 4.27], [6.08, 3.85, 7.99], [4.06, 9.66, 3.27], [7.8, 2.03, 7.82], [2.99, 3.43, 6.93], [3.91, 0.7, 5.66], [2.84, 5.53, 1.35], [0.51, 2.73, 2.89], [1.39, 3.94, 9.78], [0.14, 9.36, 0.66], [8.9, 8.42, 2.63], [6.66, 8.24, 3.61], [8.72, 9.74, 5.55], [9.81, 1.83, 5.35], [5.03, 4.24, 2.55], [4.18, 0.07, 0.25], [0.16, 5.94, 3.08], [9.71, 6.53, 10.2], [5.62, 3.11, 5.54], [7.15, 7.78, 0.3], [5.68, 6.91, 8.51]]}}, "density": {"method": "The volume that VASP's r²SCAN+rVV10 gave after the learned potential's quench.", "known_error": "It was 4% from the measured density (root mean square) in 45 oxide glasses and dense films.", "g_per_cm3": 2.84}, "thermal_conductivity": {"method": "Calculated by the harmonic theory of Allen and Feldman, in r²SCAN+rVV10 without spin, by our plane-wave PAW DFT code. That relaxed the cell's atoms again at its volume, to 0.003 eV/Å, and found its force constants by perturbation theory, at 500 eV and Γ. They were interpolated to 4×4×4 wavevectors, with the long-ranged forces of the Born charges. A mode's diffusivity sums its couplings to the others by the heat flux, and we gave that sum's delta function a Gaussian's standard deviation of 1.6 meV, which is four spacings of the lower half of the modes. The modes have Bose–Einstein statistics, and the structure is frozen at every temperature. Anharmonicity, the long free paths of sound waves, any electrons' heat and a film's interfaces are left out.", "known_error": "It usually reads low, and it failed its check on films. For about 55 bulk oxide glasses at room temperature, it gave a median 0.8 of the measured value, and 0.65 to 1.1 for eight in ten. About a quarter of those were measured as diffusivities, which we multiplied by our own heat capacities. For 19 oxide and nitride films the median was 0.8 too, but that range was 0.5 to 1.6, and it predicted the changes between one laboratory's films no better than assuming none. In–Zn and In–Ga–Zn oxides read 0.45 to 0.75, and no oxide of Hf or Zr could be checked. Other temperatures are nearly unchecked, and the cold values can be much lower still, as Si₃N₄'s was at 100 K.", "cautions": ["Some of these results are doubtful; see the notes after them."], "at_300_k_w_per_m_k": 1.26, "along_x_y_and_z_at_300_k_w_per_m_k": [1.23, 1.28, 1.28], "by_temperature_w_per_m_k": {"100 K": 0.485, "150 K": 0.771, "200 K": 0.986, "250 K": 1.14, "300 K": 1.26, "400 K": 1.42, "500 K": 1.52, "600 K": 1.58}, "notes_on_the_results": {"cautions": ["In this cell, halving or doubling the Gaussian changes the value at 100 K by 12%."]}}, "dielectric_response": {"method": "Perturbation theory in r²SCAN+rVV10 by our DFT code, on a shifted 2×2×2 mesh, with the ions' part from the harmonic modes at Γ. One soft mode can dominate that part in a cell.", "known_error": "These weren't themselves checked against measurements. In 356 oxide cells both constants were a median 2% above those of a method in VASP, whose static constant erred by about 25% against measured oxides. That one was 1.6 to 1.8 times too high for five of nine films with much La or Zr, and only 0.4 to 0.6 of the four highest measured constants, those of Nb₂O₅, SrTa₂O₆, LaLuO₃ and a bismuth borate.", "electronic_dielectric_constant": 3.42, "static_dielectric_constant": 7.68, "mean_born_charges_e": {"Mg": 2.08, "N": -2.29, "O": -2.01, "Si": 3.23}}, "run_times": ["r²SCAN+rVV10 relaxation, perturbation theory with a field and Allen–Feldman sums in our DFT code (103 atoms): 401 s on 16 vCPUs (AMD EPYC)."]}